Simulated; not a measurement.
{"formula": "Ti3AlC2", "space_group": "P6_3/mmc", "property": "core-level shift in X-ray photoemission", "of": {"line": "Ti 2p", "reference": "titanium, in space group 194"}, "method": {"name": "r²SCAN without spin–orbit coupling, with a core electron lifted to the Fermi level on one atom in a supercell of 108 atoms, and the valence electrons relaxed (ΔSCF). Our own script subtracts the reference crystal's result", "program": "VASP 6.6.1", "known_error": "In our tests on 43 lines of metals it missed the measured shifts by 0.3 eV on average, and Pd's and Pt's in intermetallics were about 0.6 too high."}, "notes": ["The sites of Ti are numbered as the structure lists them, and a value without a site is the mean over its atoms.", "A positive shift is a higher binding energy than the reference's. The initial-state part is from the level's depth in the ground state, and the screening part is positive where the hole is screened less well than in the reference. Satellites, vibrations and surfaces are left out.", "The level's depth is from the crystal's own cell, and the screening part from two runs of the supercell with the same settings, with the hole and without. There the hole's atom is a species of its own, and the others may have softer PAW files.", "The reference was calculated at its measured structure."], "values": {"binding_energy_from_the_fermi_level_eV": 453.93, "binding_energy_shift_eV": 0.13, "initial_state_part_eV": -0.21, "screening_part_eV": 0.34, "binding_energy_from_the_fermi_level_by_site_eV": {"Ti1": 454.09, "Ti2": 453.85}, "binding_energy_shift_by_site_eV": {"Ti1": 0.29, "Ti2": 0.05}, "initial_state_part_by_site_eV": {"Ti1": -0.12, "Ti2": -0.25}, "screening_part_by_site_eV": {"Ti1": 0.4, "Ti2": 0.3}, "counted_from": "the Fermi level", "reference_counted_from": "the Fermi level"}, "structure": {"cell": {"a": 3.069, "c": 18.631}, "sites": [["Ti", "2a", 0, 0, 0], ["Ti", "4f", "1/3", "2/3", 0.1271], ["Al", "2b", 0, 0, 0.25], ["C", "4f", "1/3", "2/3", 0.5694]], "relaxed_in": "r²SCAN", "starting_structure": "a calculated one from the Materials Project"}, "ground_state": {"method": "r²SCAN", "program": "our DFT code", "energy_above_hull_meV_per_atom": 0, "magnetic_order": "none"}, "run_times": {"this_property": ["VASP, r²SCAN ground state with its core levels, 2 runs: 37 s (2 atoms, 6,776 k-points) and 86 s (12 atoms, 768 k-points) on 16 vCPUs.", "VASP, r²SCAN ΔSCF core-level binding energy from a ground state and a core-hole run, 3 runs: from 8.3 min (36 atoms, 4×4×4 k-mesh) to 48 min (108 atoms, 32 k-points) on 16 vCPUs, summing to 87 min.", "Together these used 24 vCPU-hours.", "Its runs, timed or not, include those on its reference."]}}